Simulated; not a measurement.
{"formula": "Cd2SeS", "space_group": "P3m1", "property": "point defect", "of": {"defect": "In on Cd's site", "site": ["Cd", "1b", "1/3", "2/3", 0.4787]}, "method": {"name": "r²SCAN+rVV10 supercell at one k-point, searched from several starting structures in PBEsol, corrected for its size, and set against HSE06's band edges", "program": "VASP 6.6.1, with our DFT code for the band edges and the permittivity, and pydefect 0.10.1 for the correction", "known_error": "Twenty donors' levels were 0.15 eV from measured ones on average, but the seven deeper than 0.1 eV were 0.4 off and the worst 1.4; formation energies were 0.5 eV off for Schottky and Frenkel pairs, nearly all in halides, and a like calculation of neutral oxygen vacancies was 0.8 eV off."}, "notes": ["Charges from +1 to −1 were calculated, in a supercell of 48 atoms whose images lie 10.9 Å apart. There, at one mean-value k-point, away from Γ, VASP relaxed twelve defect structures with PBEsol, and then, with r²SCAN+rVV10, the best at each charge that the defect held. A relaxation stops, often at its first step in the second functional, once it is predicted to gain under 4 meV more in the first or 8 meV in the second, and that gain is counted. One that runs out of steps may have up to 50 meV left. The size correction (after Kumagai and Oba) uses a static permittivity of 9.1 to 9.6 by axis. Of two sites it is on the one that is lowest at a charge of +1, by 0.16 eV in PBEsol. Its other charges were started only there, and on another site its levels may differ.", "Only the nearest neighbours are listed, so longer bonds may be left out.", "The remaining notes are on the crystal's structure and ground state.", "The gap in r²SCAN+rVV10 is typically 20 to 30% too narrow, by our tests."], "caution": "Some of these results are doubtful; see the notes after them.", "structure": {"cell": {"a": 4.227, "c": 6.896}, "sites": [["Cd", "1a", 0, 0, 0], ["Cd", "1b", "1/3", "2/3", 0.4787], ["Se", "1a", 0, 0, 0.6162], ["S", "1b", "1/3", "2/3", 0.111]], "relaxed_in": "r²SCAN+rVV10", "starting_structure": "a calculated one from the Materials Project"}, "values": {"host_band_gap_eV": 1.73, "stable_charges": [1, 0], "transition_levels": [{"charges": "+1/0", "above_valence_band_eV": 1.71, "below_conduction_band_eV": 0.02, "kind": "shallow donor"}], "formation_energy_with_fermi_level_at_valence_band_top_eV": {"+1": -1.37, "0": 0.34}, "formation_energy_with_fermi_level_in_mid_gap_eV": -0.51, "growth_for_these_energies": {"favours_the_defect": "most", "chemical_potentials_from_elements_at_0_K_eV": {"In": 0.0, "Cd": -0.14}, "in_equilibrium_with": ["the phases into which the crystal would decompose, in its place", "solid CdSe from the Materials Project", "solid InSe from the Materials Project"]}}, "ground_state": {"method": "r²SCAN+rVV10", "program": "our DFT code", "energy_above_hull_meV_per_atom": 7, "magnetic_order": "none"}, "notes_on_the_results": {"notes": ["Aligned by the mean electrostatic potential, HSE06's valence-band top lies 0.30 eV below r²SCAN+rVV10's, and its conduction-band bottom 0.25 eV above r²SCAN+rVV10's, whose gap is 1.18 eV with the supercell's settings. Unless it is said below, a deep level stays put while those edges move, so its depth changes by that edge's shift.", "The level (+1/0) is shallow: no deeper state of its electron was found by a search that began in PBEsol, and a hydrogen-like model with a calculated band mass of 0.14 free-electron masses binds it by roughly 0.022 eV.", "At a charge of +1, it has 1 S at 2.48 Å and 3 Se at 2.56 Å, where Cd had 1 S at 2.54 Å and 3 Se at 2.62 Å.", "These energies put the crystal 7 meV per atom above its competing phases of other formulas, which is within the functional's error, so it is taken as level with them, which narrows the chemical potentials' range or fixes them.", "At a charge of −1 the extra electrons spread widely from each of the search's usual starting structures that settled in PBEsol, whose conduction band lies too low. So four distorted starting structures were relaxed again at a k-point where that band lies 0.76 eV higher. The lowest structure that kept those electrons localised was relaxed in r²SCAN+rVV10 at the usual k-point, and kept them there too.", "With the Fermi level at the valence-band top, the formation energy is 3.26 eV at a charge of −1. By these runs that charge is never stable, and in a larger cell the defect may not keep it.", "With the Fermi level less than 1.37 eV above the valence-band top its energy is below zero, so it would form until it had pushed the Fermi level back."]}, "run_times": {"this_property": ["Our DFT code, r²SCAN single point, 2 runs (4 atoms): 7 s (144 k-points) and 11 s (450 k-points) on 4 vCPUs (AMD EPYC).", "Our DFT code, r²SCAN single point with band energies, 3 runs (4 atoms): from 7 s (144 k-points, bands at 3 k-points) to 11 s (240 k-points, bands at 4 k-points) on 4 vCPUs (AMD EPYC), summing to 28 s.", "Our DFT code, HSE06 single point (4 atoms, 196 k-points): 14 s on 16 vCPUs (AMD EPYC).", "Our DFT code, r²SCAN DFPT Γ-point phonons, permittivity and Born charges with their ground state (4 atoms, 243 k-points, further k-points of its own for the field's response): 39 s on 16 vCPUs (AMD EPYC).", "pydefect, finite-size charge corrections, 12 runs: 2 to 4 s each on 4 vCPUs (AMD EPYC), summing to 36 s.", "Its runs, timed or not, include those on the perfect crystal, and any on an element, but not those behind its hull of competing phases."]}}